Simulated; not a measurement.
{"formula": "ZnFe2V3O11", "space_group": "P-1", "property": "Bader charges", "method": {"name": "r²SCAN+U (U = 2.5 eV on Fe and 1 eV on V), with Bader's analysis of the density", "program": "our DFT code", "known_error": "In our tests on over 100 crystals, our DFT code's and VASP's mean charges of an element differed by 0.01 e in the median, and by about 0.3 e at most, in perchlorates, where our DFT code's match a calculation with all the electrons."}, "notes": ["Sites are numbered by element in the order of the structure's list, and are given only where an element's atoms differ by 0.05 e or more.", "A Bader charge is not an oxidation state: in a salt it's usually smaller, and in an alloy it also counts how the atoms share the space.", "Our own script averages the atoms' charges, and gives any maximum of the density on a bond between two like atoms of a non-metal or metalloid to those atoms.", "The remaining notes are on the crystal's structure and ground state.", "In our tests on oxides, the gap in r²SCAN with a U missed measured ones by 0.5 eV on average, and was about as often too wide as too narrow.", "r²SCAN+U can choose the wrong magnetic order, or give one to a crystal that really has none."], "structure": {"cell": {"a": 6.421, "b": 6.813, "c": 10.145, "alpha": 96.71, "beta": 103.4, "gamma": 101.2}, "sites": [["Zn", "2i", 0.198, 0.1742, 0.0104], ["Fe", "2i", 0.2608, 0.5086, 0.2735], ["Fe", "2i", 0.3249, 0.1212, 0.661], ["V", "2i", 0.1745, 0.9931, 0.3009], ["V", "2i", 0.1902, 0.5741, 0.6254], ["V", "2i", 0.2409, 0.6748, 0.9684], ["O", "2i", 0.1079, 0.1206, 0.7647], ["O", "2i", 0.1106, 0.5686, 0.7952], ["O", "2i", 0.1235, 0.8668, 0.0219], ["O", "2i", 0.1263, 0.5151, 0.4351], ["O", "2i", 0.2066, 0.0783, 0.4687], ["O", "2i", 0.2268, 0.4863, 0.0671], ["O", "2i", 0.2384, 0.1992, 0.2305], ["O", "2i", 0.3049, 0.8192, 0.652], ["O", "2i", 0.3571, 0.8306, 0.2925], ["O", "2i", 0.3838, 0.4302, 0.664], ["O", "2i", 0.4989, 0.2167, 0.0111]], "relaxed_in": "r²SCAN+U (U = 2.5 eV on Fe and 1 eV on V)", "starting_structure": "a calculated one from the Materials Project"}, "values": {"mean_charges_e": {"Zn": 1.45, "Fe": 1.77, "V": 2.32, "O": -1.09}, "charges_of_unlike_sites_e": {"Fe1": 1.58, "Fe2": 1.96, "O1": -1.13, "O2": -1.11, "O3": -1.12, "O4": -1.14, "O5": -1.04, "O6": -1.14, "O7": -1.04, "O8": -0.97, "O9": -1.17, "O10": -1.09, "O11": -1.0}, "mean_basin_volumes_Å3": {"Zn": 8.9, "Fe": 9.3, "V": 7.2, "O": 14.5}}, "ground_state": {"method": "r²SCAN+U", "program": "our DFT code", "energy_above_hull_meV_per_atom": 18, "magnetic_order": "antiferromagnetic"}, "run_times": {"this_property": ["Our DFT code, r²SCAN+U single point with Bader charges (34 atoms, 112 k-points, spin-polarised): 3.5 min on 16 vCPUs (AMD EPYC)."]}}